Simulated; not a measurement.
{"series": "On the (110) face of a copper(I) halide, a metal atom takes 1 NMe₂ in exchange for the surface's halide", "what_changes": "the compound", "about": "These values are gathered from the members' own records, and the series may have further members that aren't given here. A pair of members is compared in the methods that have both. The methods disagree on it if two put it in opposite orders, each by more than any stated margin, and it's otherwise too close to tell if one is within that margin. Signs are counted likewise. A percentage is null where the mean size is within the margin. Agreement between methods doesn't show that they're right.", "quantities": [{"quantity": "the energy to take up the last ligand from its acid, in eV"}, {"quantity": "the energy for the atom to leave with its ligands, in eV"}, {"quantity": "the energy of the whole removal from this site, in eV"}, {"quantity": "the energy of the whole removal from the bulk crystal, in eV", "methods_and_checks": ["A model of a step in thermal atomic layer etching. Materials and reagents are varied systematically, so this pair needn't be a known or workable etch. Each value is the energy of its equation's right side less the left, so a large positive one is a very unfavourable step. What isn't in square brackets is a gas. Each gas is the one written molecule, though some would condense or form dimers, as those of Al and Ga do strongly. Plane-wave PAW DFT, with no zero-point terms. Learned potentials proposed the structures, r²SCAN+rVV10 converged them, and any other method is a single point on those. RPBE has no dispersion term, so can put a state that dispersion binds, as it does a large adsorbed molecule, far too high. This sort missed our check against the temperatures at which chlorosilanes and TiCl₄ begin to etch fluoride powders, which tests only an order. Over 17 cases, the energy of an atom's whole removal from one flat face in r²SCAN+rVV10 put 28 of 38 like pairs (74%) in the measured order, where the mark was 75% and chance gives 50%. Those cases rest on seven slabs, and no other ligand or sort of surface was tested. With two or more ligands on the atom, one search alone can miss a far lower form. "], "members": [{"member": "CuCl", "note": "[Cu's share of the crystal] + HNMe₂ → Cu(NMe₂) + HCl. Its own record lists a doubt.", "r²SCAN+rVV10": 4.07, "HSE06-D3(BJ)": 4.19, "rev-vdW-DF2": 3.48, "RPBE": 2.72, "ωB97M-V": 4.02}, {"member": "CuI", "note": "[Cu's share of the crystal] + HNMe₂ → Cu(NMe₂) + HI. Its own record lists a doubt.", "r²SCAN+rVV10": 4.56, "HSE06-D3(BJ)": 4.92, "rev-vdW-DF2": 3.98, "RPBE": 3.23, "ωB97M-V": 4.58}], "agreement": {"margin": 0.03, "all methods but RPBE": {"on_each_member's_sign": {"agree": 2, "disagree": 0}, "on_each_pair's_order": {"agree": 1, "disagree": 0}}, "all methods": {"on_each_member's_sign": {"agree": 2, "disagree": 0}, "on_each_pair's_order": {"agree": 1, "disagree": 0}}, "HSE06-D3(BJ) against r²SCAN+rVV10": {"on_each_member's_sign": {"agree": 2, "disagree": 0}, "on_each_pair's_order": {"agree": 1, "disagree": 0}, "mean_difference": 0.24, "mean_absolute_difference_as_percent_of_the_mean_size": 5.6, "mean_absolute_difference_in_changes_between_members_as_percent_of_their_mean_size": 49.0}, "rev-vdW-DF2 against r²SCAN+rVV10": {"on_each_member's_sign": {"agree": 2, "disagree": 0}, "on_each_pair's_order": {"agree": 1, "disagree": 0}, "mean_difference": -0.585, "mean_absolute_difference_as_percent_of_the_mean_size": 13.6, "mean_absolute_difference_in_changes_between_members_as_percent_of_their_mean_size": 2.0}, "ωB97M-V against r²SCAN+rVV10": {"on_each_member's_sign": {"agree": 2, "disagree": 0}, "on_each_pair's_order": {"agree": 1, "disagree": 0}, "mean_difference": -0.015, "mean_absolute_difference_as_percent_of_the_mean_size": 0.8, "mean_absolute_difference_in_changes_between_members_as_percent_of_their_mean_size": 14.3}, "RPBE against r²SCAN+rVV10": {"on_each_member's_sign": {"agree": 2, "disagree": 0}, "on_each_pair's_order": {"agree": 1, "disagree": 0}, "mean_difference": -1.34, "mean_absolute_difference_as_percent_of_the_mean_size": 31.1, "mean_absolute_difference_in_changes_between_members_as_percent_of_their_mean_size": 4.1}}}]}